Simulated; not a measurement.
{"formula": "W3Se2S4", "space_group": "P-6m2", "property": "piezoelectric response", "method": {"name": "r²SCAN+rVV10, from the Berry phases and stresses of strained cells, the Born charges and the vibrations at Γ, at 0 K, with the response to a field in r²SCAN", "program": "dft", "known_error": "In our tests of r²SCAN on three crystals like wurtzite, d₃₃ was 2 to 20% from the measured one, and a soft crystal's coefficients, or those whose electrons' and atoms' parts largely cancel, can be much further off."}, "notes": ["The coefficients are the independent ones of one domain, in Voigt's notation, with x along a and y in the plane of a and b. e is for a held strain, and d for a free crystal. Both change sign in the inverted crystal.", "The values leave out spin–orbit coupling.", "The remaining notes are on the crystal's structure and ground state.", "With spin–orbit coupling a gap in r²SCAN+rVV10 is usually too narrow, so it needn't be nearer the real one than the gap without."], "caution": "Some of these results are doubtful; see the notes after them.", "structure": {"cell": {"a": 3.21, "c": 19.665}, "sites": [["W", "1a", 0, 0, 0], ["W", "2h", "1/3", "2/3", 0.3271], ["Se", "2h", "1/3", "2/3", 0.0864], ["S", "2g", 0, 0, 0.2483], ["S", "2g", 0, 0, 0.4058]], "relaxed_in": "r²SCAN+rVV10", "starting_structure": "a calculated one from the Alexandria database"}, "values": {"largest_longitudinal_e_C_per_m2": null, "largest_longitudinal_d_pC_per_N": null, "largest_shear_d_pC_per_N": null, "size_of_hydrostatic_d_pC_per_N": null, "largest_longitudinal_g_mV_m_per_N": null, "largest_thickness_coupling_k2_percent": null, "largest_shear_thickness_coupling_k2_percent": null, "largest_clamped_film_e31f_C_per_m2": null, "largest_harvesting_figure_GPa": null, "e_C_per_m2": null, "d_pC_per_N": null}, "ground_state": {"method": "r²SCAN+rVV10", "program": "dft", "energy_above_hull_meV_per_atom": 20, "magnetic_order": "none"}, "notes_on_the_results": {"notes": ["No reliable coefficients were found. With the atoms free, the lowest eigenvalue of the elastic constants, which counts a shear's constant twice, is −253.8 GPa, and still −11.8 GPa with the vibrations and strains stiffened by their likely error, so in this method the structure is mechanically unstable. The lowest eigenvalue belongs to the strain ε₄, with x along a and y in the plane of a and b. What the strained cells gave in r²SCAN+rVV10 follows. Those numbers are for a cell that is held in this shape, and don't count as results. Elastic constants, with the atoms free and no field: C₁₁ = 232, C₁₂ = 50.7, C₁₃ = 8.1, C₃₃ = 42.9 and C₄₄ = −127 GPa. Piezoelectric stress coefficient, with x along a and y in the plane of a and b: e₂₂ = 0.11 C/m².", "The lowest vibration at Γ, at 5 cm⁻¹, is too near zero to tell whether the crystal would distort.", "The remaining notes are on the crystal's structure and ground state.", "At its size, the gap in r²SCAN+rVV10 is typically 20 to 40% too narrow, by our tests, and can be under half the real one."]}, "run_times": {"this_property": ["r²SCAN+rVV10 finite-difference Γ-point phonons with their ground state (9 atoms, 200 k-points): 98 s on 16 vCPUs (Intel Xeon).", "r²SCAN DFPT permittivity and Born charges with their ground state (9 atoms, 200 k-points, further k-points of its own for the field's response): 40 s on 16 vCPUs (Intel Xeon).", "r²SCAN+rVV10 single point with Berry-phase polarisation, 5 runs (9 atoms, 200 k-points): 30 to 73 s each on 4 vCPUs, summing to 3.6 min.", "Together these used 51 vCPU-minutes."]}}